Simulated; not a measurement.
{"formula": "TaNiP8", "space_group": "P-31c", "property": "surface energy and work function", "of": {"face": "(0 0 0 1)", "terminations": ["Ni, with P at 0.35 Å beneath it as cut", "P, with 3 P at 1.00 Å beneath it as cut"]}, "method": {"name": "r²SCAN on a slab", "program": "dft", "known_error": "In our r²SCAN tests, work functions were 0.2 eV too low on average and up to 0.7 (37 faces of 16 crystals), and five elements' mean surface energies within 21% of measurement; compounds' are untested."}, "notes": ["The slab has no spin, so any moment that Ni would take up at the face is left out.", "The surface stress is rough: in our test on one face of a metal, it went from 0.8 to 1.9 N/m with the mesh and the thickness.", "The cut breaks 8.8 Ni–P (2.31 Å) and 5.8 Ta–P (2.57 Å) bonds per nm², for the two new faces together.", "The slab's two sides differ, so its energy and stress are their means, and any pair of numbers is in the order of the terminations.", "The slab is bare and stoichiometric. A learned potential (PET-OMat) chose its cut and starting positions, from which r²SCAN relaxed it, with its middle held. A reconstruction may have been missed, and no other thickness was tried.", "The values leave out spin–orbit coupling."], "structure": {"cell": {"a": 6.292, "c": 8.872}, "sites": [["Ta", "2c", "1/3", "2/3", 0.25], ["Ni", "2b", 0, 0, 0], ["P", "4f", "1/3", "2/3", 0.5396], ["P", "12i", 0.0483, 0.3198, 0.6521]], "relaxed_in": "r²SCAN", "starting_structure": "a guess, made by putting other elements into another crystal's structure, and relaxing or resizing it with learned potentials", "slab": {"atoms": 40, "thickness_A": 17.7, "surface_cell": {"a": 6.29, "b": 6.29, "gamma": 120.0}}}, "values": {"mean_surface_energy_J_per_m2": 1.04, "work_function_eV": [4.4, 5.04], "mean_tensile_surface_stress_averaged_over_directions_N_per_m": 1.0, "outer_atoms_move_out_from_slab_middle_A": [{"Ni": -0.42}, {"P": 0.07}]}, "ground_state": {"method": "r²SCAN", "program": "dft", "energy_above_hull_meV_per_atom": 36, "magnetic_order": "none"}, "notes_on_the_results": {"notes": ["Another cut of this face gives 1.03 J/m²."]}, "run_times": {"this_property": ["The learned potential PET-OMat, first guess at the structure, which DFT may not use (20 atoms): 9 s on 4 vCPUs (AMD EPYC).", "The learned potential PET-OMat, screening and relaxations of candidate slabs, 4 runs: from 43 s (at most 112 atoms, 1 face) to 3.9 min (at most 112 atoms, 12 faces) on 16 vCPUs, summing to 7.4 min.", "r²SCAN relaxation in a fixed cell, 5 runs (cell with vacuum): from 19 s (40 atoms, 36 k-points, 5 steps) to 3.2 min (60 atoms, 24 k-points, 8 steps) on 16 vCPUs, summing to 7.2 min.", "r²SCAN single point, 9 runs: from 7 s (20 atoms, 648 k-points) to 5.3 min (80 atoms, 45 k-points, cell with vacuum) on 16 vCPUs, summing to 13 min.", "Together these used 7.3 vCPU-hours.", "These runs were for 5 cuts of its faces together."]}}